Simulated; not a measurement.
{"formula": "Ca2Ni4CuGe3", "space_group": "P-4m2", "property": "relaxed structure and formation energy", "method": {"name": "r²SCAN", "program": "dft", "known_error": "On alloys and other crystals with few anions or none in our tests, it missed measured formation enthalpies by 0.05 eV per atom and volumes by 1.5% on average. Its competing phases and elements may have used any of our builds. Put on one zero, their energies agreed within 0.13 meV per atom in nine of ten, but about one magnetic run in fifty ended in another state."}, "notes": ["A learned potential took the relaxation's first steps, and DFT finished it. No distortion of lower symmetry was looked for, except any that an order of spins or orbitals brings, so the crystal may be unstable against one.", "The hull is built from a list of measured and predicted phases of these elements, in the same method. Most of those were relaxed by a learned potential and then loosely by DFT, which in a few left the potential's cell as it was.", "In our tests the cohesive energies of 22 transition metals missed by 0.4 eV per atom on average, and a compound carries its elements' errors in proportion.", "The states at the Fermi level are averaged over about 0.1 eV.", "A label such as Ni1 counts that element's sites, in the structure's order.", "The formation energy is relative to fcc Ca, ferromagnetic fcc Ni, fcc Cu and diamond Ge.", "Our list of phases has no other structure of this formula, so none was compared."], "structure": {"cell": {"a": 4.04, "c": 9.698}, "sites": [["Ca", "2g", 0, 0.5, 0.2528], ["Ni", "1a", 0, 0, 0], ["Ni", "1b", 0.5, 0.5, 0], ["Ni", "2g", 0, 0.5, 0.6302], ["Cu", "1c", 0.5, 0.5, 0.5], ["Ge", "1d", 0, 0, 0.5], ["Ge", "2g", 0, 0.5, 0.8726]], "relaxed_in": "r²SCAN", "before_relaxation": {"source": "a calculated one from the Alexandria database", "space_group": "P-4m2", "cell": {"a": 4.106, "c": 9.693}, "sites": [["Ca", "2g", 0, 0.5, 0.2517], ["Ni", "1a", 0, 0, 0], ["Ni", "1b", 0.5, 0.5, 0], ["Ni", "2g", 0, 0.5, 0.6305], ["Cu", "1c", 0.5, 0.5, 0.5], ["Ge", "1d", 0, 0, 0.5], ["Ge", "2g", 0, 0.5, 0.8741]]}}, "values": {"formation_energy_eV_per_atom": -0.439, "energy_above_hull_meV_per_atom": 24, "cohesive_energy_eV_per_atom": 4.27, "band_gap_eV": 0.0, "states_at_fermi_level_per_eV_per_atom": 0.59, "unenhanced_sommerfeld_coefficient_mJ_per_K2_per_mol_of_atoms": 1.4, "density_g_per_cm3": 6.26, "volume_Å3_per_atom": 15.83, "magnetic_order": "none", "dimensions_of_bonding": 3, "is_polar": false, "nearest_neighbours_Å": {"Ni–Ge": 2.35, "Ni–Cu": 2.38, "Ca–Ni": 3.07}, "neighbours": {"Ca": "8 Ni (4 at 3.07 and 4 at 3.18 Å), 6 Ge (4 at 3.10 and 2 at 3.13 Å) and 2 Cu at 3.13 Å [1 more Ge at 3.69 Å]", "Ni1 and Ni2": "4 Ge at 2.37 Å, 4 Ni at 2.86 Å and 4 Ca at 3.18 Å", "Ni3": "3 Ge (1 at 2.35 and 2 at 2.38 Å), 2 Cu at 2.38 Å and 4 Ca at 3.07 Å", "Cu": "4 Ni at 2.38 Å, 4 Ge at 2.86 Å and 4 Ca at 3.13 Å [distorted cuboctahedron]", "Ge1": "4 Ni at 2.38 Å, 4 Cu at 2.86 Å and 4 Ca at 3.13 Å [distorted cuboctahedron]", "Ge2": "5 Ni (1 at 2.35 and 4 at 2.37 Å) and 4 Ca at 3.10 Å [1 more Ca at 3.69 Å]"}, "shortest_distances_of_other_pairs_Å": {"Ge–Ge": 3.78}, "lowest_mixture_of_other_formulas": [{"formula": "Ca3Ni4Ge4", "space_group": "I-43m", "share_of_atoms": 0.428, "formation_energy_eV_per_atom": -0.574, "structure_is_from": "Alexandria"}, {"formula": "Ca5Ni17Ge8", "space_group": "Amm2", "share_of_atoms": 0.333, "formation_energy_eV_per_atom": -0.421, "structure_is_from": "the Materials Project"}, {"formula": "CaNi2Ge2", "space_group": "I4/mmm", "share_of_atoms": 0.139, "formation_energy_eV_per_atom": -0.557, "structure_is_from": "the Materials Project"}, {"formula": "Cu", "share_of_atoms": 0.1}], "energy_above_that_mixture_meV_per_atom": 24}, "notes_on_the_results": {"notes": ["No lower state came from starting with parallel or opposed spins."]}, "run_times": {"relaxation_and_ground_state": ["The learned potential PET-OMat, first guess at the structure, which DFT may not use (10 atoms): 11 s on 4 vCPUs (AMD EPYC).", "r²SCAN single point, 10 runs: from 11 s (10 atoms, 216 k-points, light settings) to 59 s (20 atoms, 98 k-points, spin-polarised, light settings) on 4 vCPUs (AMD EPYC), summing to 4.2 min.", "r²SCAN single point, 2 runs (20 atoms, spin-polarised, light settings): 29 s (108 k-points) and 40 s (128 k-points) on 16 vCPUs (AMD EPYC).", "r²SCAN relaxation, 2 runs (10 atoms, 5 steps): 13 s (256 k-points) and 16 s (576 k-points) on 16 vCPUs (AMD EPYC).", "r²SCAN single point with band energies (10 atoms, 294 k-points, bands at 148 k-points): 16 s on 16 vCPUs (AMD EPYC).", "Together these used 48 vCPU-minutes."]}}